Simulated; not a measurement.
{"formula": "LuBi3O6", "space_group": "R-3", "property": "point defect", "of": {"defect": "interstitial H"}, "method": {"name": "r²SCAN supercell at one k-point, searched from several starting structures in PBEsol, corrected for its size, and set against HSE06's band edges", "program": "VASP 6.6.1, with our DFT code for the band edges and the permittivity, and pydefect 0.10.1 for the correction", "known_error": "Hydrogen's levels were 0.07 eV from measured ones on average in eight semiconductors, though in wide gaps it came out deep where a shallow state is also seen; formation energies were 0.5 eV off for Schottky and Frenkel pairs, nearly all in halides, and a like calculation of neutral oxygen vacancies was 0.8 eV off."}, "notes": ["Charges from +1 to −1 were calculated, in a supercell of 60 atoms whose images lie 10.3 Å apart. There, at one mean-value k-point, away from Γ, VASP relaxed twelve defect structures with PBEsol, and then, with r²SCAN, the best at each charge that the defect held. A relaxation stops, often at its first step in the second functional, once it is predicted to gain under 4 meV more in the first or 8 meV in the second, and that gain is counted. One that runs out of steps may have up to 50 meV left. The size correction (after Kumagai and Oba) uses a static permittivity of 19 to 41 by axis.", "Only its likeliest places were calculated, so a lower one may have been missed. Only the nearest neighbours are listed, so longer bonds may be left out. In such a compound of Bi, HSE06's gap may be too wide as well as too narrow, and the levels' depths err with it. The edges' error also passes into the formation energies of charged states, and of those with a shallow or localised carrier.", "The remaining notes are on the crystal's structure and ground state.", "With spin–orbit coupling a gap in r²SCAN is usually too narrow, so it needn't be nearer the real one than the gap without."], "caution": "Some of these results are doubtful; see the notes after them.", "structure": {"cell": {"a": 10.336, "c": 10.951}, "sites": [["Lu", "3a", 0, 0, 0], ["Lu", "3b", 0, 0, 0.5], ["Bi", "18f", 0.0494, 0.257, 0.2058], ["O", "18f", 0.021, 0.1737, 0.869], ["O", "18f", 0.0526, 0.202, 0.3921]], "relaxed_in": "r²SCAN", "starting_structure": "a calculated one from the Materials Project"}, "values": {"host_band_gap_eV": 3.45, "stable_charges": [1, -1], "transition_levels": [{"charges": "+1/-1", "above_valence_band_eV": 2.5, "below_conduction_band_eV": 0.95}], "formation_energy_with_fermi_level_at_valence_band_top_eV": {"+1": -1.5, "-1": 3.51}, "formation_energy_with_fermi_level_in_mid_gap_eV": 0.22, "growth_for_these_energies": {"favours_the_defect": "most", "chemical_potentials_from_elements_at_0_K_eV": {"H": -0.71}, "in_equilibrium_with": ["H₂ gas at 1000 K and 1 bar"]}}, "ground_state": {"method": "r²SCAN", "program": "our DFT code", "energy_above_hull_meV_per_atom": 67, "magnetic_order": "none"}, "notes_on_the_results": {"notes": ["Aligned by the mean electrostatic potential, HSE06's valence-band top lies 0.50 eV below r²SCAN's, and its conduction-band bottom 0.21 eV above r²SCAN's, whose gap is 2.75 eV with the supercell's settings. These values leave out spin–orbit coupling, which narrows the ground state's gap by 0.25 eV. Unless it is said below, a deep level stays put while those edges move, so its depth changes by that edge's shift.", "The level (+1/−1) takes more than one electron at once (negative U), and there the charge 0 lies 0.46 eV higher with its electron self-trapped (and its self-interaction taken out).", "At a charge of +1, it has 1 O at 0.97 Å, and one O atom has moved 0.8 Å towards it. At a charge of −1, it has 1 Bi at 1.88 Å.", "The following capture's numbers are only for information, and aren't settled, since one of its two states is never stable. At a charge of 0 the defect can capture a hole from the valence-band top, which frees 2.96 eV. The atoms then move, by 11.5 amu^½ Å in mass-weighted distance, and give 1.36 eV to phonons, so the emission peaks at 1.60 eV. Of that relaxation, 0.27 eV is the correction for the cell's size, mostly for the ions' polarisation beyond it. The motion and its forces are only those within the cell. By the forces that set off that motion, the phonons' mean energy is 46 meV, and so the Huang–Rhys factor is 30. That makes the band 0.59 eV wide at half its height in the cold, and 0.70 eV at 300 K. The two states' parabolas cross 0.47 eV up, which is the classical barrier to capture without light. Any error in HSE06's gap passes into these energies. This capture is at the level (+1/0), 2.96 eV above the valence-band top and 0.49 eV below the conduction-band bottom. That isn't among the levels above, since the state at a charge of 0 misses being stable by 0.46 eV where it comes nearest. In that state the electron traps itself. 41% of its orbital is on one Bi, with 10% on another Bi and 13% in all on two O nearby. The first Bi's 5 bonds to O, of 2.14 to 2.63 Å, change by between −0.04 and +0.97 Å. The Bi moves 0.47 Å relative to those neighbours.", "At a charge of −1 at least one starting structure didn't settle, or rearranged the whole cell, and is left out.", "With the Fermi level at the valence-band top, the formation energy is 1.46 eV at a charge of 0. By these runs that charge is never stable.", "H₂ is taken as no richer than at 1000 K and 1 bar, and all else is at 0 K. Steam and hydrogen's other gaseous compounds are counted only as solids at 0 K, so in a crystal that hydrogen reduces easily the true formation energy is higher. With the Fermi level less than 1.50 eV above the valence-band top its energy is below zero, so it would form until it had pushed the Fermi level back.", "The remaining notes are on the crystal's structure and ground state.", "Without spin–orbit coupling, a wide gap in r²SCAN of an oxide of Bi is typically within about 10% of the measured edge of absorption."]}, "run_times": {"this_property": ["Our DFT code, r²SCAN single point (20 atoms, 54 k-points): 15 s on 4 vCPUs (AMD EPYC).", "Our DFT code, HSE06 single point with band energies (20 atoms, 54 k-points, bands at 1 k-point): 2.3 min on 16 vCPUs (AMD EPYC).", "Our DFT code, r²SCAN single point with band energies (20 atoms, 54 k-points, bands at 4 k-points): 6 s on 4 vCPUs (AMD EPYC 9R45).", "Our DFT code, r²SCAN DFPT Γ-point phonons, permittivity and Born charges with their ground state (20 atoms, 54 k-points, further k-points of its own for the field's response): 3.7 min on 4 vCPUs (Intel Xeon 6975P-C).", "pydefect, finite-size charge corrections, 18 runs: 2 to 3 s each on 4 vCPUs (AMD EPYC), summing to 42 s.", "Its runs, timed or not, include those on the perfect crystal, and any on an element, but not those behind its hull of competing phases."]}}